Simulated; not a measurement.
{"formula": "BaMg2Sn2", "space_group": "P4/nmm", "property": "Seebeck coefficient against doping and temperature", "of": {"carriers": "holes"}, "method": {"name": "Boltzmann equation at a constant relaxation time, on HSE06's bands with spin–orbit coupling, as our own script fitted them to its levels and r²SCAN's", "program": "The DFT code and BoltzTraP2 26.3.1", "known_error": "In our tests on five undoped semimetals at 300 K, it had the wrong sign in two, and missed the measured coefficients by 8 to 79 μV/K, while it gave another, Fe₂VAl, a false gap of about 1 eV. In later tests with the DFT code on ScAs and WSi₂, whose bands overlap by over 1 eV, it had the right signs, and missed their small coefficients by up to 7 μV/K. Our only test on a doped crystal whose bands overlap by over 0.1 eV in r²SCAN was Cu₃SbSe₄, which is really a semiconductor, and there it missed measured coefficients by up to 370 μV/K. Our checks add no k-points between the lines that a note describes, so a value can occasionally be off by several times what they show, above all where many bands cross near an edge, as in a supercell."}, "notes": ["Each mass is that of one parabolic band with as many holes and the same conductivity or Seebeck coefficient. Those are of the holes alone, and count the undoped crystal's own among them.", "While one sign of carrier conducts, the coefficient depends on how the relaxation time changes with energy, and not on its length. The second set of values has scattering in proportion to the density of states, which in doped crystals missed measurements by more, nearly always falling short, and sometimes had the wrong sign. Among undoped semimetals it had the measured sign in CoSi, NbP, NbAs, TaAs and ScAs, but on r²SCAN's bands not in Fe₂VAl.", "Doping only moves the Fermi level in the static crystal's bands, which is crude at 10²¹ per cm³. Phonon drag and polarons are left out, and whether the crystal can be so doped or so heated isn't calculated."], "caution": "Some of these results are doubtful; see the notes after them.", "structure": {"origin_choice": 2, "cell": {"a": 4.918, "c": 24.321}, "sites": [["Ba", "2c", 0.25, 0.25, 0.1287], ["Ba", "2c", 0.25, 0.25, 0.6205], ["Mg", "2a", 0.75, 0.25, 0], ["Mg", "2c", 0.25, 0.25, 0.4342], ["Mg", "4f", 0.75, 0.25, 0.2519], ["Sn", "2b", 0.75, 0.25, 0.5], ["Sn", "2c", 0.25, 0.25, 0.3179], ["Sn", "2c", 0.25, 0.25, 0.8151], ["Sn", "2c", 0.25, 0.25, 0.9341]], "relaxed_in": "r²SCAN", "starting_structure": "a calculated one from the Materials Project"}, "values": {"net_doping_per_cm3": [1e+18, 1e+19, 1e+20, 1e+21], "seebeck_coefficient_microvolt_per_K": {"300 K": [3, 3, 4, -20], "600 K": [3, 3, 2, -25], "900 K": [-2, -2, -3, -21]}, "seebeck_coefficient_with_scattering_by_density_of_states_microvolt_per_K": {"300 K": [5, 5, 0, -17], "600 K": [4, 3, 0, -31], "900 K": [-2, -2, -4, -35]}, "seebeck_coefficient_by_axis_microvolt_per_K": {"a": {"300 K": [3, 3, 4, -20], "600 K": [3, 3, 2, -26], "900 K": [-2, -2, -4, -23]}, "c": {"300 K": [10, 11, 16, null], "600 K": [21, 22, 26, null], "900 K": [28, 28, 32, null]}}, "conductivity_over_relaxation_time_1e18_per_ohm_m_s": {"300 K": [200, 200, 200, 190], "600 K": [200, 200, 200, 180], "900 K": [200, 200, 200, 180]}, "conductivity_over_relaxation_time_by_axis_1e18_per_ohm_m_s": {"a": {"300 K": [290, 290, 300, 290], "600 K": [290, 290, 300, 270], "900 K": [290, 290, 290, 260]}, "c": {"300 K": [6.0, 6.0, 6.2, null], "600 K": [6.6, 6.6, 6.8, null], "900 K": [7.1, 7.1, 7.3, null]}}, "undoped_seebeck_coefficient_microvolt_per_K": {"300 K": 3, "600 K": 3, "900 K": -2}, "undoped_seebeck_coefficient_with_scattering_by_density_of_states_microvolt_per_K": {"300 K": 5, "600 K": 4, "900 K": -2}, "undoped_seebeck_coefficient_by_axis_microvolt_per_K": {"a": {"300 K": 3, "600 K": 3, "900 K": -2}, "c": {"300 K": 10, "600 K": 21, "900 K": 28}}, "undoped_conductivity_over_relaxation_time_1e18_per_ohm_m_s": {"300 K": 200, "600 K": 200, "900 K": 200}, "undoped_conductivity_over_relaxation_time_by_axis_1e18_per_ohm_m_s": {"a": {"300 K": 290, "600 K": 290, "900 K": 290}, "c": {"300 K": 6.0, "600 K": 6.6, "900 K": 7.1}}, "undoped_carriers_of_each_sign_per_cm3": {"300 K": 6.1e+20, "600 K": 6.1e+20, "900 K": 6.4e+20}, "fermi_level_below_the_valence_band_top_eV": {"300 K": [0.2, 0.21, 0.23, 0.39], "600 K": [0.21, 0.21, 0.22, 0.39], "900 K": [0.21, 0.21, 0.22, 0.39]}, "conductivity_mass_in_electron_masses": {"300 K": [0.55, 0.55, 0.55, 0.49], "600 K": [0.52, 0.52, 0.52, 0.5], "900 K": [0.51, 0.51, 0.51, 0.5]}, "seebeck_mass_in_electron_masses": {"300 K": [0.66, 0.67, 0.78, 0.81], "600 K": [0.83, 0.83, 0.86, 0.92], "900 K": [0.89, 0.89, 0.89, 0.96]}, "highest_power_factor_over_relaxation_time_1e10_W_per_m_K2_s": {"300 K": null, "600 K": null}, "doping_at_that_power_factor_per_cm3": {"300 K": null, "600 K": null}, "seebeck_coefficient_at_that_power_factor_microvolt_per_K": {"300 K": null, "600 K": null}, "overlap_of_these_bands_eV": 0.56}, "ground_state": {"method": "r²SCAN", "program": "dft", "energy_above_hull_meV_per_atom": 0, "magnetic_order": "none"}, "notes_on_the_results": {"notes": ["The bands are r²SCAN's, corrected by a fit to HSE06's own levels at 60 k-points. Near the edges the fit misses a point that is left out of it by about 21 meV, on average.", "The bands have an overlap of 0.56 eV, against an overlap of 0.57 eV in r²SCAN with spin–orbit coupling. A narrow gap or an overlap can change much with the method, and these results with it.", "The sums count the calculated bands' states within 1.2 eV of the band edges, with BoltzTraP2's limit on the Fermi function's argument (fd._FD_XMAX) set to 60. For the second set, our script finds the mean squared velocity at each energy in bins of 0.005 meV, on up to eight randomly shifted k-meshes.", "BoltzTraP2 interpolated the bands from 1,764 k-points that symmetry leaves distinct, and misses further points near the edges by about 6 meV. The crystal's lattice planes lie up to 24.3 Å apart, so each k-point near a band edge was put on a line of 16 across the zone, at right angles to those planes. As a check, the sums were repeated with lines of half as many, and with a Fourier series that is smoother from one line to the next, and on a coarser mesh of the interpolated bands, each time with other random shifts. That changes the given tables of Seebeck coefficients and conductivities by 5% or less, with a coefficient's size taken as at least 86 μV/K and at most 500. Any that it changes by over 5%, or doesn't give, is null, as is an axis's coefficient wherever its conductivity is. So is any mass or power factor that rests on one, or itself changes by over 10%, or whose best doping isn't settled.", "If the real crystal has a gap, even HSE06 may leave it too narrow or closed, since the structure was relaxed without one, which can move the bonds that set it.", "The undoped crystal's own electrons and holes change the coefficient by 10 μV/K or more up to 10²¹ per cm³ at 300 K, up to 10²¹ at 600 K and up to 10²¹ at 900 K, and the second set's often at heavier doping and lower temperature too. Those values, of which some even have their sign reversed, hang on the overlap, and on giving electrons and holes the same relaxation time.", "The undoped values hang on the overlap, and the coefficient above all on the assumption that electrons and holes have the same relaxation time.", "The values without an axis are for grains of all orientations side by side. It can conduct under 5% as well along c as it does at best, so the coefficient there is of little use, and a few carriers of the other sign can set it.", "The highest power factor is sought among the dopings of 10¹⁷ to 10²¹ per cm³ that give the coefficient the carriers' own sign, and leave the Fermi level within 0.5 eV of the overlap. At 900 K there is no such doping."]}, "run_times": {"this_property": ["r²SCAN+SOC single point with band energies, 15 runs (20 atoms, 98 k-points): from 29 s (bands at 6 k-points) to 1.8 min (bands at 65 k-points) on 16 vCPUs, summing to 18 min.", "Gaussian-process model of a hybrid's correction to the bands, 5 runs: 2 to 3 s each on 4 vCPUs (AMD EPYC), summing to 12 s.", "HSE06+SOC single point with band energies, 9 runs (20 atoms, 16 k-points, bands at 6 k-points, light settings): 3.2 to 4.3 min each on 16 vCPUs (AMD EPYC), summing to 34 min.", "r²SCAN+SOC single point with band energies, 19 runs (20 atoms, 98 k-points): from 75 s to 11 min (both of those: bands at 63 k-points) on 16 vCPUs (Intel Xeon), summing to 79 min.", "BoltzTraP2, band interpolation and Boltzmann transport, 4 runs (20 atoms, 18 bands): from 17 s (942 irreducible k-points) to 90 s (1,764 irreducible k-points) on 4 vCPUs (AMD EPYC), summing to 4.3 min.", "Together these used 35 vCPU-hours."]}}